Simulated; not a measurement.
{"formula": "HfAl3", "space_group": "I4/mmm", "property": "electric field gradients and quadrupole couplings", "method": {"name": "r²SCAN", "program": "dft", "known_error": "In our tests on 74 crystals, 83 quadrupole couplings of various elements lay typically 10% from the measured ones, and within 25% four times in five, though small ones can be far off."}, "notes": ["The gradients are for atoms at rest. Vzz is the tensor's principal value of largest size. A coupling is the size of eQVzz/h, for the isotope's tabulated quadrupole moment Q (Stone, IAEA, INDC(NDS)-0833, 2021). A site's number counts its element's sites in the structure's order.", "Spin–orbit coupling is left out, which can move the gradients at and beside Hf. In our tests it moved some heavy elements' by next to nothing, and Bi's in Bi₂Se₃ by over half."], "caution": "Some of these results are doubtful; see the notes after them.", "values": {"sites": {"Hf": {"Vzz_1e21_V_per_m2": -11.5, "asymmetry": 0.0, "isotope": "177Hf", "quadrupole_coupling_size_MHz": 938, "highest_NQR_line_MHz": 201}, "Al1": {"Vzz_1e21_V_per_m2": 3.79, "asymmetry": 0.0, "Vzz_axis": "along c", "isotope": "27Al", "quadrupole_coupling_size_MHz": 13.4, "highest_NQR_line_MHz": 4.03}, "Al2": {"Vzz_1e21_V_per_m2": -1.24, "asymmetry": 0.0, "Vzz_axis": "along c", "isotope": "27Al", "quadrupole_coupling_size_MHz": 4.4, "highest_NQR_line_MHz": 1.32}}}, "structure": {"cell": {"a": 3.921, "c": 8.858}, "sites": [["Hf", "2a", 0, 0, 0], ["Al", "2b", 0, 0, 0.5], ["Al", "4d", 0, 0.5, 0.25]], "relaxed_in": "r²SCAN", "starting_structure": "a calculated one from the Materials Project"}, "ground_state": {"method": "r²SCAN", "program": "dft", "energy_above_hull_meV_per_atom": 14, "magnetic_order": "none"}, "notes_on_the_results": {"notes": ["By Löwdin's projections, Al1's p orbital along the axis of Vzz holds 0.53 electrons, and the two across it 0.75 each on average; Al2's p orbital along the axis of Vzz holds 0.81 electrons, and the two across it 0.71 each on average. These counts move charge from anions to cations, so they compare only between sites with like neighbours, and to about 0.03 electron. In our tests such counts followed large changes of a gradient, but not always those of about 10%.", "At Hf, a coarser mesh of k-points may change the gradient by up to a quarter, or by 0.04 × 10²¹ V/m² where it is small.", "The remaining notes are on the crystal's structure and ground state.", "The crystal lies 14 meV per atom above another structure of this formula, one from the Materials Project in space group I4/mmm too but with its atoms arranged differently."]}, "run_times": {"this_property": ["r²SCAN single point with electric field gradients (4 atoms, 16,000 k-points): 8 s on 16 vCPUs (AMD EPYC).", "r²SCAN single point with electric field gradients (4 atoms, 6,615 k-points): 18 s on 4 vCPUs (AMD EPYC).", "r²SCAN single point (4 atoms, 3,200 k-points): 12 s on 4 vCPUs (AMD EPYC).", "Together these used 4.1 vCPU-minutes."]}}